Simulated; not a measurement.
{"formula": "Sr8Ag2P", "space_group": "C2/m", "property": "electric field gradients and quadrupole couplings", "method": {"name": "r²SCAN+rVV10", "program": "dft", "known_error": "In our tests on 74 crystals, none a known magnet or with a U, 83 quadrupole couplings lay typically 10% from the measured ones, but small ones can be far off, and in four salts with nearly degenerate d orbitals Fe's Mössbauer splittings were mostly 1.6 to 3 times too large."}, "notes": ["The gradients are those of the magnetic state, whose order, uneven filling of the orbitals or slight distortion can give a site a gradient or an asymmetry that the structure's symmetry forbids. An NQR line leaves out the hyperfine field of that order, which would split it."], "caution": "Some of these results are doubtful; see the notes after them.", "values": {"sites": null}, "structure": {"cell": {"a": 14.708, "b": 8.03, "c": 8.296, "beta": 90.51}, "sites": [["Sr", "4i", 0.1976, 0, 0.1099], ["Sr", "4i", 0.2964, 0, 0.6011], ["Sr", "8j", 0.0407, 0.2504, 0.7516], ["Ag", "4i", 0.0943, 0, 0.4578], ["P", "2a", 0, 0, 0]], "relaxed_in": "r²SCAN+rVV10", "starting_structure": "a calculated one from the Alexandria database"}, "ground_state": {"method": "r²SCAN+rVV10", "program": "dft", "energy_above_hull_meV_per_atom": 90, "magnetic_order": "ferromagnetic", "kind_of_order_is_decided_in_this_method": false}, "notes_on_the_results": {"notes": ["The gradients are for atoms at rest. Vzz is the tensor's principal value of largest size, in 10²¹ V/m², and η its asymmetry. C_Q is the size of eQVzz/h, for ⁸⁷Sr, which has spin 9/2 and Q = +305 mb (Stone, IAEA, INDC(NDS)-0833, 2021). A site's number counts its element's sites in the structure's order. None is given as a value, since a gradient at Sr didn't settle.", "At Sr1, Vzz = −6.46 towards a neighbouring P and η = 0.38, so ⁸⁷Sr has C_Q = 47.7 MHz and its highest NQR line at 7.85 MHz.", "The gradient at Sr2 didn't settle, since its Vzz of about −1.55 changes by 0.46 on a coarser mesh of k-points.", "At Sr3, Vzz = −6.80 towards a neighbouring P and η = 0.42, so ⁸⁷Sr has C_Q = 50.2 MHz and its highest NQR line at 8.24 MHz. A coarser mesh of k-points changes it by 11%.", "Vzz at other sites: Ag +8.13, P +1.25.", "At another element's site that isn't called unsure, a coarser mesh of k-points may change the gradient by up to a quarter, or by 0.04 × 10²¹ V/m² where it is small.", "The remaining notes are on the crystal's structure and ground state.", "The magnetic order is undecided, since no order with opposed spins was tried. DFT often gives a metal weak moments that the real one lacks, so this one's may not be real."]}, "run_times": {"this_property": ["r²SCAN+rVV10 single point with electric field gradients (11 atoms, 448 k-points, spin-polarised): 10 min on 32 vCPUs (AMD EPYC).", "r²SCAN+rVV10 single point with electric field gradients (11 atoms, 200 k-points, spin-polarised): 4.9 min on 16 vCPUs (AMD EPYC).", "Together these used 6.6 vCPU-hours."]}}